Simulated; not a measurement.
{"material": "amorphous SiO₂/largely crystalline HfO₂ with an oxide layer of 50% Tb and 50% Zr", "family": "dipole layers between amorphous silica and largely crystalline hafnia", "design": {"dopant": "Zr", "codopant": "Tb", "share": 50}, "added_cations_1e14_per_cm2": {"Tb": 3.63, "Zr": 3.63}, "method": "Learned potentials made this structure. NEP89 quenched the two films, and PET-MAD relaxed them, and then, with every mass set to 25 u, melted the middle of the stack at 5000 K, held it at 3200 K for 4.5 ps, cooled it to 1400 K in 9 ps and then to 100 K, and relaxed it. r²SCAN in our DFT code at 500 eV (PAW, Γ point, dipole correction) then relaxed it for up to 12 steps, towards 0.12 eV/Å. Atoms tagged 0 stayed where the potentials put them, and those tagged 2 moved as one body. The undoped stacks' and crystalline oxides' values were calculated beforehand in our DFT code, with the same PAW files. A threshold shift is the vacuum step of a blank, which is the same stack with a layer of HfO₂, less this stack's. The learned potential is poor for open 4f shells, so it melted Y in place of Tb, and only the DFT relaxation tells the two apart. There Tb is trivalent, with its 4f electrons held in the core, so their levels are left out of the gap.", "check_against_measurements": "This method missed its check: for six elements, differences between mean shifts were 0.32 V off, where 0.25 was allowed and predicting no change gives 0.44. That supports a large change's direction, and not its size. The other quantities are unchecked. No measured shift was compared for Tb. No measured shift was compared for Zr.", "limits": "There is no silicon channel, gate metal or fixed charge, and the layer was put at the interface by hand. The potentials have no explicit long-range electrostatics. PET-MAD's energies favour large dipoles more than r²SCAN's do, so it probably exaggerates differences between layers. The slab's free faces can set its gap. The melt's height is fixed by an assumed volume for each oxide, which the added thickness mostly repeats.", "note": "This is one small glass. Its step scatters from glass to glass by 0.6 to 1.2 V, depending on the layer, so only the mean of many is a prediction. A state's shares are as our DFT code divides it among the atoms, and another division would give other shares.", "caution": "Some of these results are doubtful; see the notes after them.", "zero_of_the_shifts": "The blank only adds HfO₂ to HfO₂, which should shift nothing, yet its vacuum step lies 0.26 ± 0.05 V from that of the stack with no layer, for an unknown cause. So the zero of these shifts is unsure by about that much, and those from the blank were mostly more negative than the measured ones.", "threshold_shift_of_all_cells_V": {"mean": -0.348, "standard_error": 0.06, "cells": 125, "mean_from_the_stack_with_no_layer": -0.085}, "r2SCAN": {"vacuum_step_hafnia_less_silica_eV": -2.039, "slab_gap_eV": 4.107, "highest_filled_state_shares": {"O": 0.95, "Si": 0.03, "Hf": 0.0, "Tb": 0.01, "Zr": 0.01}, "lowest_empty_state_shares": {"O": 0.41, "Si": 0.0, "Hf": 0.59, "Tb": 0.0, "Zr": 0.0}, "threshold_shift_V": 0.431, "largest_force_left_eV_per_angstrom": 0.12, "dopants": {"Tb": {"effective_coordination_number": 5.18, "oxygen_bond_angstrom": 2.28, "share_of_its_oxygens_on_Si": 0.43, "share_of_its_oxygens_on_Hf": 0.67}, "Zr": {"effective_coordination_number": 4.7, "oxygen_bond_angstrom": 2.029, "share_of_its_oxygens_on_Si": 0.56, "share_of_its_oxygens_on_Hf": 0.56}}, "Si_O_Si_bridges": 39, "oxygens_on_one_Si": 18, "O_O_bonds": 0}, "structure_from_the_learned_potentials": {"cell_angstrom": [10.5, 10.5, 29.0], "elements": "O O O Si O Si O Si O O O Si Si O Si O Si O O Si O O O Si Si O O O Si Si O Si O Si O Si O Si O Si O O Si O Si O O O O Si O O O O O O O O O O Si O Si O Si O O O O O Si O Hf Hf O Hf O O O O O O Hf O Hf Hf O Hf O Hf O O O O O Hf Hf Hf O O Hf O Hf O O O O Hf Hf O O O Hf O O O Hf O O Hf O O O Hf O O O O O O Hf O Hf O O O Hf O O Hf O O Hf O O O O O Tb O O Zr O O O Zr Zr O O O Tb Zr Tb O O Tb", "tags": "1110100110100011111010010000001110010101011001001011010100111100100011102221121221221211112211121112121211212121221211222122212121112122121212211111111111111111111111", "positions_angstrom": [[2.63, 5.723, 9.968], [3.981, 5.322, 15.523], [4.491, 0.343, 9.837], [3.048, 6.274, 8.485], [5.715, 5.95, 10.113], [3.704, 4.766, 6.019], [3.866, 1.414, 7.53], [5.52, 2.649, 13.968], [9.523, 7.683, 19.959], [5.513, 8.206, 5.405], [7.349, 7.476, 12.074], [8.765, 9.824, 6.337], [5.03, 0.634, 8.347], [2.208, 0.648, 5.581], [9.587, 9.747, 11.355], [6.298, 1.298, 13.439], [5.675, 7.17, 9.064], [3.159, 0.274, 15.869], [8.855, 1.813, 9.714], [8.962, 6.721, 6.529], [2.659, 7.292, 12.159], [8.94, 5.704, 7.808], [10.147, 10.12, 5.493], [2.019, 5.972, 11.429], [7.987, 1.631, 8.324], [7.657, 6.452, 5.558], [0.04, 3.918, 8.966], [5.44, 9.821, 7.455], [5.764, 9.775, 5.848], [8.961, 4.293, 8.605], [7.922, 9.553, 14.211], [6.61, 10.486, 14.401], [0.942, 1.356, 9.461], [3.611, 1.467, 5.929], [2.461, 5.691, 5.416], [2.733, 3.327, 13.206], [8.666, 0.412, 7.527], [9.643, 4.767, 11.385], [1.766, 6.825, 7.663], [0.921, 10.203, 9.161], [6.324, 6.992, 7.602], [8.462, 4.72, 10.157], [1.104, 0.824, 12.963], [6.371, 1.542, 8.397], [6.106, 6.777, 5.997], [2.106, 9.44, 9.926], [8.414, 3.063, 7.675], [5.112, 5.533, 5.593], [10.035, 9.65, 9.79], [1.471, 6.856, 6.054], [6.468, 8.43, 9.713], [7.95, 9.894, 11.33], [4.819, 0.511, 5.253], [9.921, 8.349, 15.88], [8.879, 8.308, 6.934], [2.562, 4.878, 12.635], [3.632, 4.993, 7.64], [3.628, 3.132, 5.607], [10.096, 8.533, 12.257], [2.388, 10.356, 12.689], [4.165, 9.532, 15.836], [7.94, 6.41, 15.373], [1.202, 9.896, 5.999], [1.726, 8.403, 5.52], [6.772, 8.773, 11.271], [1.096, 9.805, 7.604], [4.09, 7.516, 8.683], [7.354, 10.024, 5.521], [6.424, 4.022, 14.039], [10.322, 0.576, 12.003], [10.36, 2.491, 9.899], [10.402, 6.494, 5.787], [4.113, 9.354, 23.313], [9.37, 9.349, 23.325], [5.26, 0.601, 23.747], [5.621, 9.164, 19.041], [1.449, 4.567, 19.931], [0.334, 2.349, 21.929], [0.321, 0.902, 17.246], [5.586, 5.853, 21.928], [5.256, 4.104, 23.742], [6.616, 7.585, 20.004], [4.109, 5.851, 23.313], [8.116, 2.349, 21.742], [7.927, 2.292, 19.56], [1.451, 0.601, 22.211], [6.931, 4.042, 20.137], [1.794, 1.619, 16.095], [2.419, 6.214, 17.656], [6.291, 5.659, 19.02], [0.337, 9.351, 21.93], [8.111, 5.853, 21.742], [4.239, 0.008, 19.611], [2.343, 3.247, 14.798], [6.342, 4.343, 17.116], [1.446, 7.6, 22.207], [2.938, 6.048, 19.595], [10.013, 5.756, 19.614], [5.024, 9.421, 17.191], [2.82, 0.606, 23.686], [1.224, 7.696, 16.634], [0.013, 7.596, 23.74], [8.797, 9.511, 19.8], [5.256, 7.602, 23.744], [4.295, 2.983, 12.928], [9.572, 0.859, 19.656], [8.074, 0.602, 23.704], [8.447, 7.207, 17.153], [4.111, 2.351, 23.315], [5.86, 2.084, 18.747], [2.859, 5.848, 21.724], [1.603, 7.561, 20.153], [1.447, 4.099, 22.208], [2.865, 9.362, 21.725], [4.054, 7.879, 19.403], [5.591, 9.354, 21.934], [0.52, 2.208, 18.8], [1.74, 9.135, 17.812], [2.816, 4.102, 23.681], [9.368, 2.347, 23.325], [0.331, 5.848, 21.925], [4.966, 2.389, 15.451], [8.071, 7.602, 23.698], [6.701, 4.102, 22.224], [0.013, 4.098, 23.743], [9.616, 3.561, 19.511], [2.864, 2.349, 21.724], [8.278, 2.044, 17.594], [2.817, 7.603, 23.676], [0.719, 3.457, 16.952], [2.534, 9.389, 19.587], [7.015, 0.179, 20.005], [9.365, 5.847, 23.324], [3.196, 8.218, 15.469], [8.07, 4.1, 23.698], [8.12, 9.359, 21.743], [6.056, 5.574, 15.552], [0.017, 0.598, 23.745], [8.15, 9.148, 17.875], [6.706, 0.602, 22.228], [6.301, 6.871, 17.298], [5.59, 2.351, 21.934], [6.701, 7.602, 22.225], [4.441, 4.78, 19.336], [8.276, 5.738, 18.572], [1.663, 0.764, 20.037], [5.338, 9.149, 11.918], [7.063, 0.695, 15.81], [3.9, 2.235, 19.653], [8.766, 5.276, 12.633], [1.759, 2.272, 12.528], [3.4, 6.718, 14.056], [2.602, 2.3, 17.968], [0.601, 0.859, 14.533], [5.326, 6.471, 13.713], [3.55, 9.724, 11.206], [6.382, 2.334, 16.912], [10.248, 3.247, 11.36], [5.235, 9.646, 14.619], [1.491, 6.207, 15.095], [9.133, 0.028, 16.128], [2.091, 4.738, 16.321], [6.594, 5.467, 12.003], [10.41, 6.518, 17.697], [0.419, 5.799, 11.323], [8.921, 7.524, 13.639]]}, "structure_after_r2SCAN": {"cell_angstrom": [10.5, 10.5, 29.0], "elements": "O O O Si O Si O Si O O O Si Si O Si O Si O O Si O O O Si Si O O O Si Si O Si O Si O Si O Si O Si O O Si O Si O O O O Si O O O O O O O O O O Si O Si O Si O O O O O Si O Hf Hf O Hf O O O O O O Hf O Hf Hf O Hf O Hf O O O O O Hf Hf Hf O O Hf O Hf O O O O Hf Hf O O O Hf O O O Hf O O Hf O O O Hf O O O O O O Hf O Hf O O O Hf O O Hf O O Hf O O O O O Tb O O Zr O O O Zr Zr O O O Tb Zr Tb O O Tb", "tags": "1110100110100011111010010000001110010101011001001011010100111100100011102221121221221211112211121112121211212121221211222122212121112122121212211111111111111111111111", "positions_angstrom": [[2.632, 5.654, 9.92], [4.075, 5.224, 15.393], [4.504, 0.298, 9.831], [3.048, 6.274, 8.485], [5.709, 5.928, 10.072], [3.704, 4.766, 6.019], [3.866, 1.414, 7.53], [5.611, 2.549, 13.845], [9.687, 7.493, 19.577], [5.513, 8.206, 5.405], [7.445, 7.391, 11.968], [8.765, 9.824, 6.337], [5.03, 0.634, 8.347], [2.208, 0.648, 5.581], [9.624, 9.704, 11.3], [6.406, 1.222, 13.283], [5.676, 7.161, 9.049], [3.255, 0.157, 15.684], [8.853, 1.818, 9.715], [8.962, 6.721, 6.529], [2.734, 7.226, 12.067], [8.94, 5.704, 7.808], [10.147, 10.12, 5.493], [2.056, 5.907, 11.378], [7.987, 1.631, 8.324], [7.657, 6.452, 5.558], [0.04, 3.918, 8.966], [5.44, 9.821, 7.455], [5.764, 9.775, 5.848], [8.961, 4.293, 8.605], [8.014, 9.447, 14.061], [6.706, 10.391, 14.226], [0.944, 1.349, 9.43], [3.611, 1.467, 5.929], [2.461, 5.691, 5.416], [2.832, 3.231, 13.057], [8.666, 0.412, 7.527], [9.689, 4.726, 11.384], [1.766, 6.825, 7.663], [0.922, 10.199, 9.146], [6.324, 6.992, 7.602], [8.484, 4.71, 10.172], [1.177, 0.748, 12.854], [6.371, 1.542, 8.397], [6.106, 6.777, 5.997], [2.093, 9.422, 9.911], [8.414, 3.063, 7.675], [5.112, 5.533, 5.593], [10.028, 9.634, 9.729], [1.471, 6.856, 6.054], [6.508, 8.407, 9.662], [7.988, 9.846, 11.298], [4.819, 0.511, 5.253], [10.013, 8.249, 15.827], [8.879, 8.308, 6.934], [2.648, 4.791, 12.52], [3.632, 4.993, 7.64], [3.628, 3.132, 5.607], [10.186, 8.498, 12.174], [2.447, 10.256, 12.626], [4.254, 9.423, 15.63], [8.04, 6.304, 15.314], [1.202, 9.896, 5.999], [1.726, 8.403, 5.52], [6.833, 8.704, 11.219], [1.096, 9.805, 7.604], [4.09, 7.516, 8.683], [7.354, 10.024, 5.521], [6.517, 3.913, 13.987], [10.371, 0.538, 11.919], [10.369, 2.477, 9.879], [10.402, 6.494, 5.787], [4.31, 9.114, 23.125], [9.567, 9.109, 23.137], [5.457, 0.361, 23.559], [5.859, 8.863, 18.741], [1.625, 4.318, 19.728], [0.531, 2.109, 21.741], [0.466, 0.763, 17.108], [5.782, 5.613, 21.74], [5.453, 3.863, 23.554], [6.829, 7.362, 19.863], [4.306, 5.61, 23.125], [8.313, 2.109, 21.554], [8.083, 2.059, 19.362], [1.648, 0.361, 22.023], [7.1, 3.796, 19.965], [1.916, 1.51, 15.957], [2.577, 6.082, 17.473], [6.46, 5.438, 18.895], [0.534, 9.11, 21.742], [8.308, 5.612, 21.554], [4.491, -0.272, 19.374], [2.445, 3.145, 14.645], [6.452, 4.245, 16.993], [1.643, 7.359, 22.019], [3.12, 5.816, 19.391], [10.189, 5.5, 19.382], [5.106, 9.22, 16.962], [3.017, 0.365, 23.498], [1.342, 7.568, 16.473], [0.21, 7.355, 23.552], [8.955, 9.325, 19.625], [5.453, 7.361, 23.556], [4.401, 2.913, 12.796], [9.761, 0.649, 19.471], [8.271, 0.361, 23.516], [8.601, 7.06, 17.077], [4.308, 2.11, 23.127], [6.056, 1.883, 18.528], [3.056, 5.607, 21.536], [1.792, 7.323, 19.973], [1.644, 3.859, 22.02], [3.062, 9.122, 21.537], [4.265, 7.614, 19.188], [5.788, 9.114, 21.746], [0.725, 2.014, 18.686], [1.883, 8.962, 17.675], [3.013, 3.862, 23.493], [9.565, 2.106, 23.137], [0.528, 5.608, 21.737], [5.047, 2.251, 15.319], [8.268, 7.361, 23.51], [6.898, 3.861, 22.036], [0.21, 3.858, 23.555], [9.78, 3.351, 19.336], [3.06, 2.108, 21.536], [8.44, 1.89, 17.385], [3.014, 7.363, 23.488], [0.905, 3.304, 16.843], [2.78, 9.143, 19.404], [7.197, -0.004, 19.851], [9.562, 5.607, 23.136], [3.275, 8.117, 15.282], [8.267, 3.86, 23.51], [8.317, 9.118, 21.555], [6.153, 5.503, 15.462], [0.214, 0.358, 23.557], [8.13, 9.006, 17.752], [6.902, 0.362, 22.04], [6.425, 6.782, 17.255], [5.787, 2.111, 21.746], [6.898, 7.362, 22.037], [4.617, 4.554, 19.159], [8.434, 5.487, 18.389], [1.889, 0.507, 19.876], [5.392, 9.04, 11.863], [7.149, 0.582, 15.643], [4.091, 1.938, 19.475], [8.824, 5.215, 12.64], [1.858, 2.177, 12.375], [3.516, 6.62, 13.919], [2.744, 2.056, 17.833], [0.672, 0.784, 14.418], [5.457, 6.397, 13.632], [3.589, 9.588, 11.143], [6.539, 2.243, 16.712], [10.284, 3.212, 11.351], [5.322, 9.564, 14.424], [1.578, 6.126, 14.898], [9.237, -0.059, 15.99], [2.157, 4.647, 16.128], [6.663, 5.371, 11.907], [10.579, 6.251, 17.451], [0.453, 5.767, 11.336], [9.02, 7.423, 13.551]]}, "notes_on_the_results": {"known_limit": "Where our DFT code holds a lanthanide's 4f shell in the core, it uses pslibrary's PAW files with an added f projector. That projector was set by agreement with VASP, so a repeat in VASP isn't wholly independent. "}, "run_times": ["melt and quench of 2 cells with the learned potential PET-MAD, 64 runs (166 atoms): 2,493 to 5,575 s each on 4 vCPUs (AMD EPYC, Intel Xeon).", "r²SCAN relaxation in our DFT code, 127 runs (166 atoms): 112 to 939 s each on 16 vCPUs (AMD EPYC, Intel Xeon).", "HSE06 single point in our DFT code, 4 runs (166 atoms): 434 to 899 s each on 16 vCPUs (AMD EPYC, Intel Xeon)."]}